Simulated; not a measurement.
{"step": "SiHOC(CH3)(CHC(CH3)(O))* → acac* + SiH*", "abbreviations": {"acac": "acetylacetonate, C5H7O2"}, "face": "CoSi₂(110)", "about": "Part of a network of reactions for the thermal atomic layer deposition of CoSi2 on itself. The slab was cut from the crystal at rev-vdW-DF2's lattice (a = 5.349 Å), and is 7.6 Å thick, with its lowest 60% of atoms held and Co and Si outermost. In rev-vdW-DF2 its surface energy is 16% above that of the lowest face that was tried, (111), at chemical potentials midway between those of the film's equilibria with its two neighbouring solids. In rev-vdW-DF2's tests of this slab with Cl, CO and an adatom, a finer k-mesh than the energies' moved an energy of adsorption by up to 0.03 eV (1.8%), a wider cell (where the site was the same) by 0.02 eV (1.3%), and more held layers by 0.03 eV (1.8%), where the percentages are of those energies' mean size.", "method": "Plane-wave PAW DFT in our DFT code. rev-vdW-DF2 made the structures and vibrations, from starts that learned potentials proposed, and r²SCAN+rVV10, optB88-vdW and RPBE are single points on those structures. optB88-vdW is close kin to rev-vdW-DF2, so their agreement shows little, and RPBE has no dispersion, so it binds large fragments too weakly. A star marks what is adsorbed. Each fragment is alone in its cell on a clean face, where a film that grows is crowded and rough. Energies are electronic, with no zero-point energy unless they say so. The slab is Co30Si60, with its lowest 54 atoms held, in a cell of 1.21 nm² by 25 Å, with a dipole correction. Its k-mesh is 2×2 shifted for structures and 3×3 shifted for energies, which are extrapolated from a Gaussian smearing of 0.2 eV. Each energy had a search for lower electronic states. rev-vdW-DF2's also tested for a magnet, and the other methods have spin only where it found one. Wavenumbers are with the slab held still, so by the reduced mass the stretch of a bond to one of its atoms is too low, by up to about half where that atom is much the lighter. Reactants and products are each at their lowest found, and apart, from runs that aren't among those timed here. Atoms count as bonded within 1.22 times the sum of their covalent radii plus 0.1 Å, and hollows of different stacking aren't told apart.", "search": "The learned potential PET-MAD began 18 scans and 40 guesses with the bonds half made, and refined the lowest, which it also tried at 24 other places. Another learned potential climbed from 32 copies of the lowest tops. DFT tried 2 of the lowest paths, and a lower one may exist. Moves between sites and conformers are taken to be faster than the step. One calculator jumped between all these structures, which is the likely cause of any warning on its trajectory's energy.", "known_errors": ["Against 15 barriers of small molecules on Ru, Rh, Ir and NiAl, derived from measurements (three are those of functionals that match molecular beams, one of them RPBE), the mean absolute error was 0.41 eV (46% of the mean size) in rev-vdW-DF2, 0.50 (55%) in r²SCAN+rVV10, 0.35 (39%) in optB88-vdW and 0.16 (18%) in RPBE. On average rev-vdW-DF2 put the 7 from the gas 0.56 eV (77%) too low, the 5 splittings on the surface 0.29 eV (31%) too low and the 3 recombinations 0.28 eV (22%) too high. In rev-vdW-DF2, 29 differences between them of over 0.2 eV (0.87 on average) were 58% off, and 86% had the right sign. So rev-vdW-DF2 missed our pass mark (0.2 eV and 25%, with differences under 50% off and 85% right in sign). RPBE met it. Trends between faces are barely tested. No measured case had a halogen, a precursor or a large ligand, or was on Mo or a silicide.", "A random 162 steps were searched again on PET-MAD alone, about three times as hard and from another seed. In rev-vdW-DF2 its top was over 0.1 eV lower (about 14% of a typical barrier) in 24, and that much higher in 11. Only 10 of the lower ones were converged saddles that lead to the products, and those were at most 0.5 eV lower.", "As a test of the program alone, VASP made r²SCAN+rVV10 single points on the same structures for 1099 steps of smaller fragments without spin. Its barriers differed from our DFT code's by a mean 0.004 eV (0.6% of their mean size), and by at most 0.03."], "outcome": "On the lowest proposed path DFT couldn't converge this step's saddle, so the barrier is only an estimate, which may be too high or too low. The top is no stationary point: DFT relaxed it with its reacting coordinates held where PET-MAD's path was highest, and with springs on any other bond within the adsorbate that was about to part. ", "reaction_energy_eV": {"rev-vdW-DF2": -0.24, "r²SCAN+rVV10": -0.33, "optB88-vdW": -0.18, "RPBE": -0.55, "range": "0.37 eV, 114% of their mean size (0.15 eV without RPBE)", "signs": "agree"}, "in_rev-vdW-DF2": {"apart": {"SiHOC(CH3)(CHC(CH3)(O))*": "C to 1 Co (×2); O to 1 Si (×2); C to 1 Si; Si to 1 Co and 2 Si", "acac*": "C to 1 Si; O to 1 Si (×2); C to 1 Co (×2)", "SiH*": "Si to 2 Co and 4 Si"}, "at_the_top": {"bonds_to_the_slab_Å": {"C5–Co(s)": [2.1], "O6–Si(s)": [1.72], "C7–Co(s)": [2.13], "C9–Si(s)": [1.93], "O14–Si(s)": [1.71], "Si15–Co(s)": [2.17], "Si15–Si(s)": [2.35, 2.42]}, "own_bonds_Å": {"C1–C5": 1.5, "C5–O6": 1.42, "C5–C7": 1.42, "C7–C9": 1.52, "C9–C10": 1.52, "C9–O14": 1.46, "Si15–H16": 1.5}, "bader_charge_e": -1.9, "bader_charges_e": {"C1": 0.04, "C5": 0.37, "O6": -1.29, "C7": -0.13, "C9": -0.13, "C10": 0.02, "O14": -1.29, "Si15": 0.98}, "work_function_eV": {"clean": 5.09, "with_it": 4.57}, "d_band_centre_of_the_bonded_atoms_when_clean_eV": -1.17, "largest_move_of_a_slab_atom_Å": 1.0, "wavenumbers_cm-1": "116 127 160 163 178 190 225 254 262 296 303 325 331 372 425 460 487 501 562 588 606 648 792 808 861 906 985 1011 1020 1071 1110 1138 1211 1345 1354 1383 1414 1424 1429 1439 2092 2917 2921 2986 2991 3013 3018 3030"}}, "notes": ["Another path has a saddle in rev-vdW-DF2, at +0.77 eV from this top."], "notes_on_the_results": {"doubts": ["The top moves an atom of the slab by 1.0 Å, so it doesn't simply lie on the face as that was cut."]}, "run_times": ["a search for a fragment's poses with the learned potential PET-MAD (106 atoms): 1,585 s on 16 vCPUs (Intel Xeon).", "a search for a step's saddles with the learned potential PET-MAD (106 atoms): 1,909 s on 16 vCPUs (AMD EPYC).", "rev-vdW-DF2 search for a saddle and its ends in our DFT code, with the learned potential PET-MAD choosing the steps (106 atoms): 2,731 s on 16 vCPUs (AMD EPYC).", "rev-vdW-DF2 relaxation of a slab in our DFT code (90 atoms): 25 s on 16 vCPUs (AMD EPYC).", "rev-vdW-DF2 single point on a slab in our DFT code, with a search for lower electronic states, 3 runs (90 to 106 atoms): 59 to 597 s each on 16 vCPUs (AMD EPYC, Intel Xeon).", "r²SCAN+rVV10 single point on a slab in our DFT code, with a search for lower electronic states, 2 runs (90 to 106 atoms): 132 to 310 s each on 16 vCPUs (AMD EPYC, Intel Xeon).", "optB88-vdW single point on a slab in our DFT code, with a search for lower electronic states, 2 runs (90 to 106 atoms): 61 to 154 s each on 16 vCPUs (AMD EPYC, Intel Xeon).", "RPBE single point on a slab in our DFT code, with a search for lower electronic states, 2 runs (90 to 106 atoms): 38 to 59 s each on 16 vCPUs (AMD EPYC).", "searches for saddles and their ends with a learned potential, and not DFT (106 atoms): 29 s on one shared H100.", "rev-vdW-DF2 force constants of an adsorbate by finite differences in our DFT code, 3 runs (106 atoms): 586 to 2,194 s each on 16 vCPUs (AMD EPYC, Intel Xeon)."]}